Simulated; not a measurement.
{"material": "amorphous Ge₁₂Sb₁₁Te₇₇", "family": "selector and phase-change alloys", "design": {"base": "Te", "second": "Ge", "second_percent": 12, "third": "Sb", "third_percent": 11, "fourth": null, "fourth_percent": 0}, "nominal_atomic_percent": {"Ge": 12.0, "Sb": 11.0, "Te": 77.0}, "method": "One cell of this glass, which learned potentials quenched from the melt and DFT then relaxed. One cell's values scatter about the glass's. The melts were cooled under a load, which was chosen to bring six trial glasses near their measured densities. So fast a quench leaves more disorder than a real glass has, and the composition may really crystallise or unmix. VASP then calculated the cells in r²SCAN+rVV10 at one k-point, without spin. A cell counts as relaxed if no force is over 0.15 eV/Å. A learned potential proposes how the ions follow a strain or a field, and directions in which it slides are pinned. That can leave one cell's modulus a fifth too high. The moduli are Voigt's averages, an upper bound. Neighbours are counted within 0.4 Å of the sum of their covalent radii but not across four-membered rings, and their means are over the atoms. The mean bond length averages each kind of bond's median. The formation energy is from the elements' crystals and molecules, whose runs had their own cutoff and k-meshes, with no correction. The electrons' responses are plain r²SCAN's. The spectrum is of independent electrons on a finer mesh, with the empty bands raised by HSE06's shift. Tauc's line is fitted where α is 100,000 to 400,000 per cm. The index is at 1550 nm, from that spectrum alone. The index leaves out the defects' absorption, below the Tauc gap or under 0.25 eV in r²SCAN. A nearly gapless cell's index can be a fifth from the others'.", "check_against_measurements": {"summary": "Against measurements on chalcogenide films and glasses, this method's mean error, and its root-mean-square error in a change, were: density 3% low and 4% (32 cases, and 1 with no value); Young's modulus 14% low and 20% (32 cases); index 7% high and 11% (18 cases); dielectric constant κ 4% high and 24% (8 cases, and 2 with no value); Tauc gap 22% low and 29% (27 cases). Over amorphous materials of all sorts, they were 1% high and 2% for 50 bond lengths, and 1% high and 13% for 53 coordination numbers. Between like materials the Tauc gap did no better than predicting no change. There were too few cases to judge dielectric constant κ. No formation energy or thermal conductivity was compared.", "properties": {"density": {"bar": "met", "least_change_taken_as_resolved": "10%"}, "Young's modulus": {"bar": "missed, with an error in a change of 20%, against a bar of 13% and 44% for predicting no change", "least_change_taken_as_resolved": "22%"}, "refractive index": {"bar": "missed, with an error in a change of 11%, against a bar of 3.5% and 22% for predicting no change", "least_change_taken_as_resolved": "13%"}, "mean bond length": {"bar": "missed, with an error in a change of 2.7% among films, against a bar of 2% and 22% for predicting no change", "least_change_taken_as_resolved": "4%"}, "mean coordination number": {"bar": "missed, with an error in a change of 13% (15% among films), against a bar of 10% and 69% for predicting no change", "least_change_taken_as_resolved": "17%"}}, "failed": {"Tauc gap, between like materials": "an error in a change of 29%, against a bar of 9% and 24% for predicting no change"}}, "atoms_in_the_cell": {"Ge": 12, "Sb": 10, "Te": 75}, "density_g_per_cm3": 5.647, "youngs_modulus_gpa": 20.408, "mean_coordination": 2.536, "mean_bond_length_angstrom": 2.795, "formation_energy_ev_per_atom": 0.061, "bulk_modulus_gpa": 16.385, "shear_modulus_gpa": 7.895, "failures": [], "structure_from_the_learned_potential": {"cubic_cell_side_angstrom": 14.939, "positions_angstrom": {"Ge": [[5.058, 12.936, 3.101], [13.458, 9.254, 11.26], [1.489, 7.386, 3.764], [3.609, 5.309, 12.352], [6.319, 11.266, 9.408], [3.769, 4.332, 3.963], [9.827, 6.822, 3.067], [13.865, 4.842, 3.179], [4.445, 1.29, 1.997], [11.822, 12.505, 13.076], [13.159, 5.393, 9.685], [1.607, 5.399, 9.212]], "Sb": [[5.143, 10.425, 5.884], [13.097, 12.458, 9.225], [6.22, 11.822, 13.503], [4.472, 8.652, 11.435], [8.591, 5.837, 13.318], [14.418, 1.241, 8.703], [0.327, 1.65, 2.381], [5.777, 1.291, 6.146], [10.626, 10.56, 3.207], [3.198, 7.23, 7.134]], "Te": [[14.076, 9.494, 13.794], [2.144, 11.047, 3.735], [7.089, 13.719, 8.908], [10.683, 13.975, 6.643], [3.016, 10.574, 13.096], [14.189, 0.762, 13.043], [3.271, 12.527, 1.204], [10.742, 4.104, 12.641], [4.212, 7.454, 2.977], [0.246, 10.129, 9.291], [4.184, 12.867, 11.928], [3.041, 1.59, 4.195], [14.453, 7.049, 8.19], [8.738, 2.368, 11.538], [8.216, 13.811, 13.045], [8.159, 9.069, 0.547], [5.233, 6.81, 13.725], [7.722, 6.453, 1.567], [8.405, 5.806, 10.3], [2.892, 0.202, 0.203], [1.789, 12.477, 8.29], [5.753, 4.105, 5.814], [11.157, 14.691, 9.295], [11.987, 7.778, 1.833], [3.986, 0.662, 8.314], [3.896, 13.164, 5.429], [11.254, 10.837, 11.112], [14.566, 13.721, 6.982], [10.603, 14.866, 3.059], [8.849, 12.76, 3.847], [7.625, 10.777, 7.176], [6.486, 0.279, 11.188], [12.294, 4.584, 0.978], [7.712, 3.526, 2.885], [0.728, 9.436, 1.849], [14.764, 13.959, 3.195], [12.544, 6.79, 11.899], [12.495, 13.359, 1.64], [10.186, 8.162, 13.741], [0.358, 14.417, 10.753], [10.359, 6.213, 6.981], [1.5, 9.249, 5.91], [14.491, 5.747, 14.444], [2.541, 3.321, 13.686], [3.139, 1.831, 11.403], [13.883, 2.728, 4.634], [11.535, 0.125, 12.555], [8.84, 2.179, 0.638], [10.033, 12.036, 14.86], [1.857, 2.196, 7.394], [12.798, 10.897, 5.016], [10.385, 4.508, 4.085], [11.418, 10.846, 7.413], [1.782, 5.271, 5.635], [5.124, 3.688, 1.289], [9.738, 1.586, 5.921], [11.359, 4.028, 8.404], [7.264, 9.971, 11.53], [14.347, 12.231, 13.744], [7.934, 2.009, 7.962], [3.979, 10.234, 8.88], [1.186, 5.128, 1.84], [9.909, 7.903, 9.186], [9.212, 8.65, 4.829], [2.779, 8.138, 0.382], [4.625, 4.056, 10.281], [13.291, 7.14, 4.28], [6.377, 10.701, 3.249], [5.565, 7.425, 5.593], [14.87, 3.71, 10.676], [6.858, 2.912, 13.724], [1.844, 7.026, 11.452], [6.615, 14.814, 2.275], [5.929, 6.751, 9.401], [12.695, 1.822, 0.888]]}}, "structure_relaxed_by_dft": {"cubic_cell_side_angstrom": 15.079, "positions_angstrom": {"Ge": [[5.082, 13.07, 3.146], [13.646, 9.298, 11.415], [1.852, 7.465, 3.764], [3.744, 5.255, 12.544], [6.32, 11.46, 9.468], [3.799, 4.361, 3.91], [9.906, 6.9, 3.041], [14.085, 5.033, 3.097], [4.511, 1.328, 2.034], [11.944, 12.566, 13.337], [13.389, 5.431, 9.881], [1.721, 5.441, 9.381]], "Sb": [[5.174, 10.499, 5.929], [13.117, 12.576, 9.32], [6.313, 11.832, 13.641], [4.412, 8.723, 11.462], [8.682, 5.854, 13.457], [14.385, 1.243, 8.755], [0.382, 1.755, 2.333], [5.765, 1.357, 6.261], [10.728, 10.671, 3.345], [3.337, 7.264, 7.242]], "Te": [[14.318, 9.568, 13.958], [2.162, 11.214, 3.633], [6.982, 13.987, 9.108], [10.459, 14.024, 6.849], [2.786, 10.675, 12.824], [14.287, 0.796, 13.114], [3.447, 12.632, 1.093], [10.852, 4.099, 12.788], [4.392, 7.6, 2.897], [0.121, 10.174, 9.207], [4.273, 12.944, 12.078], [3.068, 1.672, 4.217], [14.658, 7.124, 8.397], [8.827, 2.377, 11.738], [8.219, 13.911, 13.298], [8.143, 9.108, 0.604], [5.407, 6.872, 13.76], [7.82, 6.389, 1.527], [8.475, 5.775, 10.354], [3.198, 0.161, 0.068], [1.657, 12.471, 8.211], [5.788, 4.133, 5.76], [11.174, 14.755, 9.461], [12.0, 7.863, 1.708], [3.819, 0.782, 8.357], [3.627, 13.223, 5.329], [11.453, 10.892, 11.329], [14.523, 13.871, 7.055], [10.789, 0.077, 3.172], [8.989, 12.955, 3.725], [7.614, 11.137, 7.171], [6.412, 0.284, 11.482], [12.462, 4.685, 0.952], [8.021, 3.528, 2.879], [0.868, 9.196, 1.883], [14.983, 14.205, 3.183], [12.628, 6.833, 12.033], [12.647, 13.603, 1.749], [10.236, 8.293, 14.008], [0.263, 14.576, 10.789], [10.66, 6.458, 7.126], [1.693, 9.289, 5.813], [14.605, 5.88, 14.43], [2.633, 3.303, 13.918], [2.908, 1.831, 11.555], [14.086, 2.906, 4.552], [11.666, 0.032, 12.671], [8.944, 1.982, 0.707], [10.129, 12.235, 0.083], [1.687, 2.287, 7.409], [12.863, 10.899, 5.235], [10.572, 4.571, 3.996], [11.441, 10.867, 7.61], [1.868, 5.396, 5.684], [5.244, 3.715, 1.32], [9.731, 1.543, 6.136], [11.534, 4.213, 8.533], [7.251, 10.032, 11.545], [14.495, 12.324, 13.978], [7.862, 2.059, 8.129], [3.992, 10.363, 8.914], [1.238, 5.24, 1.708], [9.854, 7.998, 9.312], [9.25, 8.695, 4.856], [3.033, 8.109, 0.355], [4.597, 3.957, 10.397], [13.353, 7.282, 4.197], [6.518, 10.897, 3.349], [5.691, 7.56, 5.726], [0.051, 3.708, 10.766], [7.029, 2.994, 13.92], [1.887, 6.982, 11.694], [6.662, 14.971, 2.407], [5.926, 6.526, 9.548], [12.921, 1.896, 0.828]]}}, "run_times": ["melt and quench on a learned NEP in LAMMPS, and an anneal on PET-MAD-S 1.6, 6 runs (97 to 103 atoms): 749 to 1,166 s each on 4 vCPUs (AMD EPYC).", "r²SCAN+rVV10 relaxation in VASP, 6 runs (97 to 103 atoms): 1,113 to 3,934 s each on 16 vCPUs (AMD EPYC, Intel Xeon).", "a step, with no result, 4 runs: 94 to 7,049 s each on 16 vCPUs (AMD EPYC, Intel Xeon).", "r²SCAN+rVV10 elastic constants in VASP, 6 runs (97 to 103 atoms): 988 to 2,369 s each on 16 vCPUs (AMD EPYC, Intel Xeon).", "HSE06 levels in VASP, 4 runs (97 to 103 atoms): 182 to 395 s each on 16 vCPUs (AMD EPYC, Intel Xeon).", "r²SCAN optical spectrum in VASP, 4 runs (97 to 103 atoms): 410 to 1,068 s each on 16 vCPUs (AMD EPYC, Intel Xeon)."]}